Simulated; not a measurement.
{"formula": "Cu2Ag3Au2", "space_group": "Cmmm", "property": "optical response and colour of a metal", "method": {"name": "r²SCAN", "program": "dft", "known_error": "In our tests on 21 metals, its reflectance near 633 nm missed the measured one by 4 percentage points in the median, but by 19 to 28 in copper, TiN and AuAl₂, and in an earlier test by 38 in VN."}, "notes": ["The spectrum is that of independent particles, without local fields or spin–orbit coupling. The free electrons' damping isn't calculated, but taken as 0.1 eV. The transitions between bands are smeared by 0.1 eV, and their lifetimes, which would smooth peaks and dips, are left out.", "A reflectance is a flat surface's at normal incidence, and the colour is that of its mirror reflection in daylight. They and ε are means over polarisations. The film is free-standing and has that mean ε, and the sunlight is AM1.5G. The sphere is far smaller than the wavelength, and a value for a range is a mean over photon energy.", "r²SCAN puts the filled d bands of Cu, Ag and Au too high, so any transitions from them begin too low, in a true metal by some tenths of an eV.", "The lowest plasmon is taken as the first energy at which ε₁ rises through zero with an ε₂ under 2, or under 5 if that zero is sharp."], "values": {"unscreened_plasma_energy_of_free_electrons_eV": 7.39, "least_unscreened_plasma_energy_over_polarisations_eV": 6.79, "polarisation_of_plasmon_and_onset": "along c", "lowest_plasmon_eV": null, "interband_onset_eV": null, "reflectance_percent": {"450 nm": 59, "550 nm": 68, "633 nm": 80, "650 nm": 82}, "permittivity_at_633_nm": {"ε1": -13, "ε2": 6.5}, "interband_ε2": {"0.5 eV": 79, "0.75 eV": 42, "1 eV": 26, "1.25 eV": 14, "1.5 eV": 7.7, "2 eV": 5.9, "3 eV": 5.6, "5 eV": 4.3}, "plasmonic_quality_−ε1/ε2_at_633_nm": 2.0, "colour_CIELAB": {"L*": 87, "a*": 4, "b*": 8, "C*": 9}, "sunlight_absorbed_by_an_opaque_piece_percent": 21, "daylight_through_a_10_nm_film_percent": 43, "width_of_hyperbolic_range_eV": 0.0, "absorption_of_a_small_sphere_in_water_um2_per_um3": {"400 to 700 nm": 30, "700 to 1350 nm": 1.6}, "mean_interband_ε2_from_800_to_2500_nm": 30}, "structure": {"cell": {"a": 4.133, "b": 18.933, "c": 2.821}, "sites": [["Cu", "4i", 0, 0.2153, 0], ["Ag", "2c", 0.5, 0, 0.5], ["Ag", "4i", 0, 0.0758, 0], ["Au", "4j", 0, 0.3397, 0.5]], "relaxed_in": "r²SCAN", "starting_structure": "a calculated one from the Alexandria database"}, "ground_state": {"method": "r²SCAN", "program": "dft", "energy_above_hull_meV_per_atom": 39, "magnetic_order": "none"}, "notes_on_the_results": {"notes": ["The free electrons' plasma energy is 7.39 eV (7.3 along a, 6.8 along b and 8.0 along c). The plasmon is given for light polarised along c, where the crystal conducts best. That polarisation's ε₁ first rises through zero at 6.56 eV, but with an ε₂ of 3.0 that is too damped to count as a plasmon. With such a loss a zero counts only if its width is under a fifth of its energy, and this one's width is 5.84 eV. That polarisation has no plasmon up to 24 eV.", "Up to 8 eV, the mean ε₂ of the transitions between bands has a local peak of 7.1 at 2.4 eV. For light polarised along c, the ε₂ of the transitions between bands is already over 1 at 0.3 eV, the lowest energy that is looked at, so no onset is given.", "At 633 nm, depending on the polarisation, it reflects 77% along a, 80% along b and 83% along c, a contrast of 6 points.", "The absorption of a small sphere of it in water has no strong, clear peak between 0.5 and 5 eV, but rises to 90 μm² per μm³ by 5 eV. The sphere's plasmon needs ε₁ near −3.5 and a small ε₂.", "From 6.16 eV to 6.55 eV, ε₁ is negative for one polarisation and positive for another. But to count as hyperbolic it has to be larger in size than ε₂ in both, and no such range is 0.05 eV wide. Within that stretch it comes nearest at 6.32 eV, where ε is 0.05 + 3.3i along a, 0.14 + 3.2i along b and −0.14 + 3.2i along c."]}, "run_times": {"this_property": ["r²SCAN single point with independent-particle optics (7 atoms, 576 k-points, 144-point k-mesh for the optics, 104 bands, k·p interpolation between the k-points): 1.7 min on 4 vCPUs (AMD EPYC)."]}}